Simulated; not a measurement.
{"formula": "YGaS3", "space_group": "Ama2", "property": "point defect", "of": {"defect": "Pm on Y's site"}, "method": {"name": "HSE06 supercell at one k-point, with the atoms held where r²SCAN+rVV10 left them after a search in PBEsol, and corrected for its size, with the 4f electrons of Pm held in the core, as many as Pm³⁺ has", "program": "VASP 6.6.1, with our DFT code for the band gap and the permittivities, and pydefect 0.10.1 for the correction", "known_error": "This sort of defect wasn't checked systematically, but donors' levels deeper than 0.1 eV were 0.3 eV from measured ones on average, and anion vacancies' 0.5 eV; any level at which the 4f shell of Pm gains or loses an electron is missing, and so is any charge that needs one; it binds localised holes less deeply than our study in r²SCAN, by up to 2 eV in the widest gaps."}, "notes": ["Charges from +2 to −2 were calculated, in a supercell of 50 atoms whose images lie 10.0 Å apart. There, at one mean-value k-point, away from Γ, VASP relaxed 17 defect structures with PBEsol, and then, with r²SCAN+rVV10, the best at each charge that the defect held. A relaxation stops, often at its first step in the second functional, once it is predicted to gain under 4 meV more in the first or 8 meV in the second, and that gain is counted. One that runs out of steps may have up to 50 meV left. The size correction (after Kumagai and Oba) uses a static permittivity of 5.8 to 11.4 by axis.", "An electron that might trap itself beside it wasn't sought. This Pm has no valence electron left to give once the defect's charge is 0, so at +2 the further holes are on the host's atoms. Only the nearest neighbours are listed, so longer bonds may be left out.", "The remaining notes are on the crystal's structure and ground state.", "The gap in r²SCAN+rVV10 is typically 20 to 30% too narrow, by our tests."], "caution": "Some of these results are doubtful; see the notes after them.", "structure": {"cell": {"a": 3.861, "b": 20.722, "c": 6.328}, "sites": [["Y", "4b", 0.25, 0.1698, 0], ["Ga", "4b", 0.25, 0.3834, 0.0646], ["S", "4b", 0.25, 0.0713, 0.7063], ["S", "4b", 0.25, 0.2822, 0.2301], ["S", "4b", 0.25, 0.39, 0.7133]], "relaxed_in": "r²SCAN+rVV10", "starting_structure": "a calculated one from the Alexandria database"}, "values": {"host_band_gap_eV": 2.85, "stable_charges": [2, 0], "transition_levels": [{"charges": "+2/0", "above_valence_band_eV": 0.07, "below_conduction_band_eV": 2.77}]}, "ground_state": {"method": "r²SCAN+rVV10", "program": "our DFT code", "energy_above_hull_meV_per_atom": 63, "magnetic_order": "none"}, "notes_on_the_results": {"notes": ["VASP then ran HSE06 on three of the defect's structures and on the perfect cell, with the atoms held. Those are the states that were stable in r²SCAN or might become so, and the hybrid hasn't tested any other charge. The valence-band top is the perfect cell's highest level, moved by r²SCAN's step from its k-point to the true top, and the gap of 2.8 eV is HSE06's by our DFT code.", "As the Fermi level rises through the gap, the defect's charge goes from +2 to 0. (+2/0) lies 0.07 eV above the valence-band top and 2.77 eV below the conduction-band bottom. It takes more than one electron at once (negative U), and there the charge +1 lies 0.16 eV higher. No negative state was found to be stable in the gap.", "Counting from the valence-band top, the study from r²SCAN+rVV10's energies, in the same gap, has (+1/0) at 0.15 eV. That study's energy at a charge of +1 isn't plain r²SCAN's, whose self-interaction tends to spread a carrier. The trapped hole's energy is taken from its orbital, as calculated in the same structure without that carrier.", "At a charge of 0, it has 6 S at 2.72 to 2.84 Å, where Y had 6 S at 2.66 to 2.76 Å. At a charge of +2, it has 7 S at 2.70 to 3.03 Å, where Y had 6 S at 2.66 to 2.76 Å, and lies 1.0 Å off the site, and 3 S atoms have moved 0.8 to 1.0 Å off their sites, and two S have formed a bond of 2.11 Å.", "The 4f electrons of Pm are held in the core, so any band edge, level or trapping that they would bring is left out. That near the valence-band top, and at so high a charge, (+2/0) may not lie in the gap at all, given the error of the correction for the cell's size.", "HSE06 often makes so wide a gap too narrow, by a few tenths of an eV or, in the widest, by over 2 eV, so levels may lie further from one edge or both than is given, and one just inside the true gap may be missed."]}, "run_times": {"this_property": ["Our DFT code, r²SCAN single point, 2 runs (10 atoms): 8 s (36 k-points) and 15 s (144 k-points) on 4 vCPUs (AMD EPYC).", "Our DFT code, r²SCAN single point with band energies, 2 runs (10 atoms, 36 k-points): 12 s (bands at 9 k-points) and 25 s (bands at 61 k-points) on 4 vCPUs (AMD EPYC).", "Our DFT code, HSE06 single point with band energies (10 atoms, 36 k-points, bands at 1 k-point): 29 s on 16 vCPUs (AMD EPYC).", "Our DFT code, r²SCAN single point with band energies (10 atoms, 72 k-points, bands at 4 k-points): 17 s on 4 vCPUs (Intel Xeon).", "Our DFT code, r²SCAN DFPT Γ-point phonons, permittivity and Born charges with their ground state (10 atoms, 60 k-points, further k-points of its own for the field's response): 22 s on 16 vCPUs (AMD EPYC).", "pydefect, finite-size charge corrections, 23 runs: 2 to 5 s each on 4 vCPUs, summing to 58 s.", "Its runs, timed or not, include those on the perfect crystal, and the semilocal search for the defect's structures."]}}